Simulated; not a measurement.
{"formula": "HfAu3", "space_group": "Pmmn", "property": "relaxed structure and ground state", "method": {"name": "vdW-DF2", "program": "VASP 6.6.1", "in_general": "The crystal is relaxed with density functional theory in VASP, a plane-wave PAW code, using vdW-DF2, a nonlocal van der Waals functional, with spin. DFT starts from a learned potential's guess (PET-MAD or PET-OMat) where that lies near the starting structure, and from the starting structure too where the guess goes far. A few collinear magnetic orders are tried wherever a moment survives, and the relaxation keeps the starting symmetry unless such an order lowers it. All this is at 0 K, for perfectly ordered crystals, without zero-point energy, spin–orbit coupling or a Hubbard U. VASP gives the energies, forces and stresses, and our own optimiser moves the atoms and the cell, with the stress corrected for the finite cutoff."}, "structure": {"origin_choice": 2, "cell": {"a": 4.997, "b": 6.388, "c": 5.096}, "sites": [["Hf", "2a", 0.25, 0.25, 0.1644], ["Au", "2b", 0.25, 0.75, 0.147], ["Au", "4e", 0.25, 0.4981, 0.6646]], "relaxed_in": "vdW-DF2", "starting_structure": "a calculated one from the Materials Project", "before_relaxation": {"space_group": "Pmmn", "origin_choice": 2, "cell": {"a": 4.835, "b": 6.029, "c": 4.912}, "sites": [["Hf", "2a", 0.25, 0.25, 0.1597], ["Au", "2b", 0.25, 0.75, 0.1541], ["Au", "4e", 0.25, 0.5019, 0.6632]]}}, "values": {"volume_Å3_per_atom": 20.33, "density_g_per_cm3": 15.71, "formation_energy_eV_per_atom": -0.411, "band_gap_eV": 0.0, "magnetic_order": "none"}, "notes_on_the_results": {"notes": ["Relaxed HfAu₃: space group Pmmn, 8 atoms in the primitive cell, 20.33 Å³ per atom, 15.71 g/cm³", "Neighbours: Hf has 12 Au at 2.96 to 3.20 Å [anticuboctahedron]. Au1 has 8 Au (2 at 2.94, 2 at 3.09 and 4 at 3.11 Å) and 4 Hf (2 at 2.96 and 2 at 3.20 Å) [anticuboctahedron]. Au2 has 8 Au at 2.94 to 3.22 Å and 4 Hf (2 at 3.00 and 2 at 3.10 Å) [anticuboctahedron].", "Formation energy: −0.411 eV per atom, from hcp Hf (space group P6_3/mmc) and fcc Au (space group Fm-3m).", "Magnetism: no moments. No lower state came from starting with parallel spins.", "Band gap (vdW-DF2): none, so it is a metal. The density of states at the Fermi level, averaged over about 0.1 eV, is 0.54 per eV per atom."]}, "run_times": {"this_calculation": ["VASP, vdW-DF2 single point, 4 runs (8 atoms): from 53 s (36 k-points, spin-polarised, light settings) to 2.4 min (300 k-points) on 16 vCPUs, summing to 5.9 min.", "The learned potential PET-OMat, finite-difference Hessian to precondition DFT's relaxation, 2 runs (8 atoms): 11 to 12 s each on 4 vCPUs (AMD EPYC).", "VASP, vdW-DF2 relaxation, 2 runs (8 atoms, 4 steps): 3.6 min (120 k-points) and 7.5 min (300 k-points) on 16 vCPUs.", "VASP, vdW-DF2 single point with band energies (8 atoms, 256 k-points, bands at 148 k-points): 3.9 min on 16 vCPUs (Intel Xeon).", "Together these used 5.6 vCPU-hours."]}}